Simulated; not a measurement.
{"formula": "Cs3Sb2Cl9", "space_group": "P-3m1", "property": "the gap in a hybrid whose share of exact exchange follows the crystal's screening", "method": {"name": "a dielectric-dependent hybrid, starting from the crystal as relaxed in r²SCAN+rVV10", "program": "dft", "run_in": "DD-r²SCANH with spin–orbit coupling", "in_general": "DD-r²SCANH is r²SCAN with a share 1/ε∞ of exact exchange at every range. Elements beyond Ni bring spin–orbit coupling, except beside some lanthanides. Zero-point motion, narrowing wide gaps by up to 1 eV, is omitted. Allowing for both, over 39 solids (Riemelmoser et al., 2026, Nat. Commun. 17, 8323) its mean error was 0.1 eV for gaps under 4.5 eV and 0.4 above. HSE06 rivals it only below 2 eV. The DFT code gives the permittivity and the levels, and our own scripts find the band edges among them.", "caveats": ["This hybrid has no fitted number, but its authors chose r²SCAN as its base by agreement with measured band gaps, and this crystal may have been among those compared."]}, "structure": {"cell": {"a": 7.497, "c": 9.232}, "sites": [["Cs", "1a", 0, 0, 0], ["Cs", "2d", "1/3", "2/3", 0.3311], ["Sb", "2d", "1/3", "2/3", 0.8094], ["Cl", "3e", 0.5, 0, 0], ["Cl", "6i", 0.1714, 0.8286, 0.6611]], "relaxed_in": "r²SCAN+rVV10", "starting_structure": "a measured one from the Crystallography Open Database"}, "values": {"band_gap_by_DD-r²SCANH_in_eV": 3.58, "excess_of_the_least_direct_gap_over_the_band_gap_by_DD-r²SCANH_in_eV": 0.18, "electronic_permittivity_by_r²SCAN": 3.58}, "notes_on_the_results": {"notes": ["The DFT code calculated the crystal as relaxed in r²SCAN+rVV10, with no atom moved, in the dielectric-dependent hybrid DD-r²SCANH, which here is r²SCAN with 28.0% exact exchange at every range.", "That share is the inverse of the electronic permittivity, which by perturbation theory in r²SCAN is 3.58, the mean of the principal values 3.54, 3.59 and 3.59.", "Band gap in DD-r²SCANH, with spin–orbit coupling: 3.58 eV, indirect, from Γ to A. The least direct gap is 3.76 eV, at Γ. Without the coupling the band gap is 3.85 eV."]}, "run_times": {"this_calculation": ["r²SCAN DFPT permittivity and Born charges with their ground state (14 atoms, 36 k-points, further k-points of its own for the field's response): 32 s on 16 vCPUs (AMD EPYC).", "r²SCAN-based global hybrid single point with band energies (14 atoms, 18 k-points, bands at 3 k-points): 66 s on 16 vCPUs (AMD EPYC).", "r²SCAN+SOC single point with band energies (14 atoms, 18 k-points, with a search for the band edges over many further k-points): 18 s on 16 vCPUs (AMD EPYC).", "r²SCAN-based global hybrid+SOC single point with band energies (14 atoms, 18 k-points, bands at 1 k-point): 3.1 min on 32 vCPUs (AMD EPYC).", "Together these used 2.2 vCPU-hours."]}}